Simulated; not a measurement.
{"formula": "Pd9Ga2Te", "space_group": "P4/mmm", "property": "plasma frequency and Fermi velocity", "method": {"name": "r²SCAN", "program": "The DFT code and BoltzTraP2 26.3.1", "known_error": "In our tests on 28 metals, its plasma frequencies missed the measured ones by 13% in the median and were mostly too high, most of all in the magnets Fe and FeSn, at 1.7 and 2.6 times the measured."}, "notes": ["BoltzTraP2 interpolated the bands from 4908 irreducible k-points. The sums over the Fermi surface are at 300 K, without spin–orbit coupling. The plasma frequency is Drude's, unscreened. All electrons are taken to have one mean free path λ, which isn't calculated. Correlations that make electrons heavier are left out."], "values": {"plasma_frequency_eV": 2.55, "rms_fermi_velocity_1e5_m_per_s": 2.41, "resistivity_times_mean_free_path_1e-16_ohm_m2": 21.0, "lowest_plasma_frequency_eV": 2.42, "highest_plasma_frequency_eV": 2.61, "resistivity_times_mean_free_path_along_best_axis_1e-16_ohm_m2": 20.1, "resistivity_times_mean_free_path_along_worst_axis_1e-16_ohm_m2": 23.2}, "structure": {"cell": {"a": 3.958, "c": 11.721}, "sites": [["Pd", "1a", 0, 0, 0], ["Pd", "2e", 0, 0.5, 0.5], ["Pd", "2g", 0, 0, 0.3372], ["Pd", "4i", 0, 0.5, 0.1764], ["Ga", "2h", 0.5, 0.5, 0.3433], ["Te", "1c", 0.5, 0.5, 0]], "relaxed_in": "r²SCAN", "starting_structure": "a calculated one from the Alexandria database"}, "ground_state": {"method": "r²SCAN", "program": "dft", "energy_above_hull_meV_per_atom": 59, "magnetic_order": "none"}, "notes_on_the_results": {"notes": ["The plasma frequency is 2.61 eV in the ab plane and 2.42 along c, with a root mean square of 2.55. On their own k-mesh, these sums have 0.65 states per eV and atom at the Fermi level.", "The resistivity times λ is 20.1 × 10⁻¹⁶ Ω m² in the ab plane and 23.2 along c, with a harmonic mean of 21.0."]}, "run_times": {"this_property": ["r²SCAN single point with band energies (12 atoms, 256 k-points, bands at 56 k-points): 22 s on 4 vCPUs (AMD EPYC).", "r²SCAN single point with band energies, 17 runs (12 atoms, 256 k-points): from 14 s (bands at 126 k-points) to 33 s (bands at 818 k-points) on 16 vCPUs (AMD EPYC), summing to 7.2 min.", "BoltzTraP2, band interpolation and Boltzmann transport, 5 runs (12 atoms): from 4 s (9 bands, 56 irreducible k-points) to 26 s (9 bands, 1,800 irreducible k-points) on 4 vCPUs (AMD EPYC), summing to 46 s.", "BoltzTraP2, band interpolation and Boltzmann transport (12 atoms, 9 bands, 4,908 irreducible k-points): 2.0 min on 32 vCPUs (AMD EPYC).", "Together these used 3.1 vCPU-hours."]}}